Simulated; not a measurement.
{"material": "amorphous SiO₂/largely crystalline HfO₂ with an oxide layer of Sr, at 3.6×10¹⁴ cations/cm²", "family": "thinner and thicker dipole layers between amorphous silica and largely crystalline hafnia", "design": {"dopant": "Sr", "codopant": null, "share": 50, "cations": 4}, "added_cations_1e14_per_cm2": {"Sr": 3.63}, "method": "Learned potentials made this structure. NEP89 quenched the two films, and PET-MAD relaxed them, and then, with every mass set to 25 u, melted the middle of the stack at 5000 K, held it at 3200 K for 4.5 ps, cooled it to 1400 K in 9 ps and then to 100 K, and relaxed it. r²SCAN at 500 eV (PAW, Γ point, dipole correction) then relaxed it for up to 12 steps, towards 0.12 eV/Å. Atoms tagged 0 stayed where the potentials put them, and those tagged 2 moved as one body. The undoped stacks' and crystalline oxides' values were calculated beforehand in the DFT code, with the same PAW files. A threshold shift is the vacuum step of a blank, which is the same stack with a layer of HfO₂, less this stack's. The blank's layer has as many cations as this one. What HSE06 adds to the blank is taken from a blank with eight. No cell was tested for whether bonds still join the silica to the hafnia.", "check_against_measurements": "At this dose the method failed its check. With La, Al and Y, mean shifts from the blank were 0.165 V off, where predicting no shift gives 0.166, though the three came out in the measured order. From the stack with no layer, which wasn't the check's zero, they were 0.05 V off. The measured values were interpolated or scaled from other doses, and the other elements and quantities are unchecked at this one. Measured with Sr alone, in other stacks: the most negative of five caps of unknown dose (Kirsch et al., Applied Physics Letters, 2008), whose shifts were 0.25 to 0.6 V in size (Sivasubramani et al., VLSI Symposium 2007).", "limits": "There is no silicon channel, gate metal or fixed charge, and the layer was put at the interface by hand. The potentials have no explicit long-range electrostatics. PET-MAD's energies favour large dipoles more than r²SCAN's do, so it probably exaggerates differences between layers. The slab's free faces can set its gap. The melt's height is fixed by an assumed volume for each oxide, which the added thickness mostly repeats.", "note": "This is one small glass. Its step scatters from glass to glass by 0.6 to 1.2 V, depending on the layer, so only the mean of many is a prediction. A state's shares are as the DFT code divides it among the atoms, and another division would give other shares.", "zero_of_the_shifts": "The blank only adds HfO₂ to HfO₂, which should shift nothing, yet its vacuum step lies 0.21 ± 0.05 V from that of the stack with no layer, for an unknown cause. So the zero of these shifts is unsure by about that much, and those from the blank were mostly more negative than the measured ones.", "threshold_shift_of_all_cells_V": {"mean": -0.639, "standard_error": 0.076, "cells": 128, "mean_from_the_stack_with_no_layer": -0.425}, "r2SCAN": {"vacuum_step_hafnia_less_silica_eV": -0.709, "slab_gap_eV": 4.537, "highest_filled_state_shares": {"O": 0.95, "Si": 0.01, "Hf": 0.04, "Sr": 0.01}, "lowest_empty_state_shares": {"O": 0.4, "Si": 0.0, "Hf": 0.6, "Sr": 0.0}, "threshold_shift_V": -0.702, "largest_force_left_eV_per_angstrom": 0.1, "dopants": {"Sr": {"effective_coordination_number": 5.27, "oxygen_bond_angstrom": 2.55, "share_of_its_oxygens_on_Si": 0.44, "share_of_its_oxygens_on_Hf": 0.78}}, "Si_O_Si_bridges": 43, "oxygens_on_one_Si": 9, "O_O_bonds": 0}, "structure_from_the_learned_potentials": {"cell_angstrom": [10.5, 10.5, 28.0], "elements": "O Si O Si O O Si Si O Si O Si O O O O Si O O O O Si Si O O O Si O O O O O Si O O O O Si O O O O Si O O Si Si Si O O O Si O O Si O O O O O O Si Si O O O O O Si Si Si Si O Hf O O Hf O O O Hf Hf O O O Hf O Hf O Hf O O Hf O O O O Hf O O O O O Hf Hf O O Hf Hf O O Hf Hf O Hf O O Hf O O O O O O O O Hf O Hf O Hf O O O O O O Hf O O O Hf Hf Hf O Sr O O Sr Sr Sr O", "tags": "00111000011111000101011110011001010101110110101111110011011000000000001111222222211212111121222212111111212122222222212111122221112212121111211111111111", "positions_angstrom": [[10.264, 2.8, 5.482], [2.263, 7.018, 7.027], [4.562, 6.425, 13.237], [4.645, 10.086, 13.833], [3.972, 7.302, 10.768], [3.798, 2.827, 8.272], [10.419, 5.594, 7.522], [8.931, 3.667, 5.991], [3.517, 6.931, 6.024], [4.661, 7.59, 12.196], [5.92, 2.101, 9.725], [4.281, 2.407, 9.737], [7.379, 5.391, 12.587], [3.964, 0.798, 9.994], [2.628, 7.058, 8.607], [5.298, 7.05, 7.847], [6.586, 6.3, 8.44], [10.43, 9.474, 13.614], [7.691, 7.498, 8.505], [8.768, 6.791, 10.751], [1.378, 5.684, 6.843], [9.937, 10.393, 12.372], [6.929, 9.444, 12.163], [9.336, 2.568, 10.104], [0.514, 10.384, 11.163], [4.754, 1.205, 6.33], [3.985, 2.627, 6.667], [6.29, 10.194, 10.904], [9.832, 1.508, 12.582], [5.816, 10.239, 8.301], [1.142, 0.468, 6.112], [4.199, 9.083, 12.578], [9.658, 3.0, 8.552], [2.704, 4.164, 13.056], [2.437, 2.69, 6.119], [1.194, 2.991, 11.206], [10.167, 6.987, 8.299], [7.32, 6.323, 11.326], [8.578, 7.355, 14.264], [6.347, 9.845, 13.622], [7.506, 3.908, 5.205], [1.38, 8.072, 10.532], [5.569, 0.475, 9.729], [3.308, 9.922, 7.422], [9.663, 4.068, 12.454], [5.055, 7.336, 6.26], [0.582, 9.356, 9.933], [9.055, 7.545, 9.328], [6.463, 5.816, 10.014], [8.488, 9.714, 12.077], [9.511, 9.022, 9.672], [10.078, 7.998, 14.328], [1.452, 8.335, 6.519], [1.031, 9.946, 8.519], [2.501, 6.947, 10.192], [3.779, 3.457, 10.828], [5.306, 8.948, 6.037], [2.071, 5.492, 10.756], [6.437, 7.805, 11.834], [5.923, 6.235, 5.395], [10.247, 4.506, 8.704], [1.723, 9.815, 7.097], [6.281, 4.722, 5.966], [6.855, 5.044, 7.455], [4.933, 3.802, 6.038], [8.547, 2.899, 7.374], [9.44, 5.187, 6.301], [0.447, 2.175, 7.967], [0.943, 2.064, 6.398], [4.836, 10.209, 6.995], [2.39, 4.068, 11.505], [10.106, 2.812, 11.566], [2.003, 2.954, 17.494], [0.706, 9.436, 17.317], [0.595, 6.448, 22.732], [0.59, 8.89, 22.793], [9.344, 2.502, 22.371], [2.34, 6.497, 20.773], [4.09, 6.447, 22.73], [2.342, 1.25, 20.789], [2.34, 7.743, 22.362], [3.934, 4.129, 17.398], [7.69, 5.271, 19.12], [9.341, 9.222, 20.98], [5.752, 10.444, 17.055], [5.843, 2.502, 22.371], [4.039, 0.002, 19.101], [5.875, 1.084, 18.618], [2.327, 0.206, 17.003], [2.36, 6.827, 18.666], [5.838, 6.501, 20.772], [2.356, 5.514, 17.083], [0.594, 5.085, 21.255], [2.341, 3.968, 20.974], [7.592, 8.89, 22.795], [0.592, 3.647, 22.79], [7.29, 2.354, 17.933], [9.341, 7.746, 22.364], [7.636, 7.77, 18.393], [4.107, 9.337, 15.135], [2.342, 8.133, 17.063], [0.405, 6.724, 13.779], [4.33, 2.454, 18.439], [9.278, 6.76, 18.749], [4.092, 10.337, 21.271], [0.624, 0.4, 19.055], [9.344, 6.498, 20.776], [0.548, 4.394, 17.174], [7.593, 10.338, 21.274], [5.843, 3.973, 20.976], [7.593, 1.205, 22.748], [2.342, 2.5, 22.371], [0.592, 10.337, 21.272], [9.345, 3.968, 20.972], [7.595, 5.084, 21.253], [0.595, 1.203, 22.748], [4.09, 8.888, 22.792], [9.154, 1.258, 18.562], [4.093, 1.202, 22.747], [5.869, 4.944, 17.315], [3.994, 5.355, 19.112], [10.337, 8.356, 15.886], [3.979, 3.881, 15.472], [5.843, 9.226, 20.984], [7.595, 3.647, 22.786], [5.842, 1.254, 20.789], [5.841, 7.744, 22.362], [4.135, 7.846, 18.891], [9.247, 5.218, 14.031], [9.652, 3.08, 17.8], [4.091, 5.084, 21.255], [2.341, 9.223, 20.98], [9.454, 0.033, 17.08], [9.343, 1.249, 20.79], [0.429, 8.017, 18.745], [7.59, 6.45, 22.726], [9.328, 5.65, 17.081], [2.511, 1.344, 18.63], [0.62, 5.396, 19.089], [7.871, 4.294, 15.208], [4.091, 3.645, 22.787], [7.784, 4.197, 17.227], [4.172, 9.128, 17.156], [5.846, 6.674, 18.532], [4.257, 1.115, 13.684], [5.45, 4.108, 13.582], [7.6, 0.118, 19.22], [5.508, 7.657, 16.808], [7.53, 8.938, 16.154], [2.564, 6.093, 14.652], [2.385, 2.268, 14.625], [0.314, 4.361, 15.194]]}, "structure_after_r2SCAN": {"cell_angstrom": [10.5, 10.5, 28.0], "elements": "O Si O Si O O Si Si O Si O Si O O O O Si O O O O Si Si O O O Si O O O O O Si O O O O Si O O O O Si O O Si Si Si O O O Si O O Si O O O O O O Si Si O O O O O Si Si Si Si O Hf O O Hf O O O Hf Hf O O O Hf O Hf O Hf O O Hf O O O O Hf O O O O O Hf Hf O O Hf Hf O O Hf Hf O Hf O O Hf O O O O O O O O Hf O Hf O Hf O O O O O O Hf O O O Hf Hf Hf O Sr O O Sr Sr Sr O", "tags": "00111000011111000101011110011001010101110110101111110011011000000000001111222222211212111121222212111111212122222222212111122221112212121111211111111111", "positions_angstrom": [[10.264, 2.8, 5.482], [2.263, 7.018, 7.027], [4.571, 6.579, 13.168], [4.659, 10.334, 13.638], [3.985, 7.404, 10.714], [3.798, 2.827, 8.272], [10.419, 5.594, 7.522], [8.931, 3.667, 5.991], [3.517, 6.931, 6.024], [4.688, 7.737, 12.124], [5.93, 2.149, 9.684], [4.294, 2.435, 9.736], [7.355, 5.474, 12.556], [3.998, 0.827, 10.006], [2.628, 7.058, 8.607], [5.298, 7.05, 7.847], [6.586, 6.3, 8.44], [10.46, 9.651, 13.636], [7.691, 7.498, 8.505], [8.772, 6.823, 10.741], [1.378, 5.684, 6.843], [9.969, 10.522, 12.364], [6.984, 9.532, 12.125], [9.308, 2.589, 10.093], [0.525, 10.457, 11.14], [4.754, 1.205, 6.33], [3.985, 2.627, 6.667], [6.392, 10.277, 10.848], [9.854, 1.631, 12.561], [5.816, 10.239, 8.301], [1.142, 0.468, 6.112], [4.26, 9.258, 12.425], [9.658, 3.0, 8.552], [2.68, 4.186, 13.001], [2.437, 2.69, 6.119], [1.174, 3.065, 11.117], [10.167, 6.987, 8.299], [7.308, 6.4, 11.3], [8.49, 7.585, 14.1], [6.356, 9.991, 13.549], [7.506, 3.908, 5.205], [1.384, 8.12, 10.544], [5.598, 0.522, 9.707], [3.308, 9.922, 7.422], [9.658, 4.208, 12.364], [5.055, 7.336, 6.26], [0.575, 9.393, 9.942], [9.061, 7.567, 9.317], [6.445, 5.848, 10.013], [8.54, 9.811, 12.065], [9.511, 9.046, 9.665], [9.984, 8.19, 14.324], [1.452, 8.335, 6.519], [1.031, 9.946, 8.519], [2.51, 7.007, 10.189], [3.776, 3.52, 10.78], [5.306, 8.948, 6.037], [2.078, 5.567, 10.77], [6.464, 7.904, 11.773], [5.923, 6.235, 5.395], [10.247, 4.506, 8.704], [1.723, 9.815, 7.097], [6.281, 4.722, 5.966], [6.855, 5.044, 7.455], [4.933, 3.802, 6.038], [8.547, 2.899, 7.374], [9.44, 5.187, 6.301], [0.447, 2.175, 7.967], [0.943, 2.064, 6.398], [4.836, 10.209, 6.995], [2.381, 4.109, 11.453], [10.096, 2.92, 11.53], [1.936, 3.321, 17.364], [0.611, 9.802, 17.147], [0.517, 6.851, 22.51], [0.512, 9.293, 22.571], [9.266, 2.905, 22.149], [2.263, 6.9, 20.551], [4.012, 6.85, 22.508], [2.264, 1.653, 20.567], [2.263, 8.146, 22.14], [3.872, 4.479, 17.245], [7.627, 5.665, 18.906], [9.263, 9.625, 20.758], [5.639, 10.845, 16.799], [5.766, 2.905, 22.149], [3.96, 0.356, 18.867], [5.799, 1.438, 18.396], [2.217, 0.61, 16.77], [2.277, 7.2, 18.448], [5.76, 6.904, 20.55], [2.296, 5.863, 16.865], [0.516, 5.488, 21.033], [2.264, 4.371, 20.752], [7.515, 9.293, 22.573], [0.514, 4.05, 22.568], [7.212, 2.693, 17.712], [9.264, 8.149, 22.142], [7.567, 8.144, 18.187], [3.951, 9.72, 14.926], [2.239, 8.528, 16.863], [0.341, 6.93, 13.807], [4.258, 2.81, 18.276], [9.219, 7.139, 18.506], [4.014, 10.74, 21.049], [0.545, 0.74, 18.847], [9.267, 6.901, 20.554], [0.48, 4.726, 17.001], [7.515, 10.741, 21.052], [5.766, 4.376, 20.754], [7.515, 1.608, 22.526], [2.264, 2.903, 22.149], [0.514, 10.74, 21.05], [9.268, 4.371, 20.75], [7.517, 5.487, 21.031], [0.517, 1.606, 22.526], [4.012, 9.291, 22.57], [9.073, 1.622, 18.351], [4.015, 1.605, 22.525], [5.794, 5.318, 17.128], [3.92, 5.743, 18.912], [10.082, 8.582, 15.897], [3.961, 4.059, 15.359], [5.765, 9.629, 20.762], [7.518, 4.05, 22.564], [5.765, 1.657, 20.567], [5.763, 8.147, 22.14], [4.056, 8.22, 18.661], [9.199, 5.404, 13.926], [9.571, 3.459, 17.687], [4.014, 5.487, 21.032], [2.263, 9.626, 20.758], [9.412, 0.461, 16.829], [9.265, 1.652, 20.568], [0.367, 8.402, 18.59], [7.512, 6.853, 22.504], [9.266, 5.977, 16.853], [2.437, 1.7, 18.436], [0.548, 5.786, 18.869], [7.814, 4.499, 15.075], [4.013, 4.048, 22.565], [7.708, 4.542, 17.076], [4.087, 9.495, 16.947], [5.776, 7.055, 18.316], [4.392, 1.383, 13.411], [5.439, 4.147, 13.491], [7.517, 0.474, 18.986], [5.441, 8.052, 16.594], [7.465, 9.326, 15.98], [2.518, 6.166, 14.423], [2.446, 2.322, 14.634], [0.263, 4.543, 15.042]]}, "run_times": ["melt and quench of 2 cells with the learned potential PET-MAD, 64 runs (152 atoms): 2,214 to 6,472 s each on 4 vCPUs (AMD EPYC, Intel Xeon).", "r²SCAN relaxation, 128 runs (152 atoms): 79 to 532 s each on 16 vCPUs (AMD EPYC, Intel Xeon).", "HSE06 single point, 4 runs (152 atoms): 392 to 471 s each on 16 vCPUs (AMD EPYC)."]}